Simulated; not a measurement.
{"property": "how strain changes a hop's barrier", "host": "In0.5Ga0.5As ordered in (001) planes", "formula": "InGaAs2", "defect": "an interstitial Ti", "symbol": "Ti_i", "method": "Plane-wave PAW DFT, in a supercell of 256 sites with one k-point away from Γ, Gaussian smearing of 0.01 eV and no symmetry, at 0 K and without vibrations, dispersion or spin–orbit coupling. The starts are the lowest form and the highest saddle of the lowest path for long-range travel that a search with elastic bands had found in r²SCAN, without strain and with an older build. r²SCAN relaxed the atoms to 0.005 eV/Å without strain, and to 0.01 at each strain of the series. The saddle, to twice those forces, came from a minimum-mode search that tested its curvature and order once but not its ends, and was mostly followed by relaxations across that mode and our own Newton steps along it. HSE06 and PBEsol each moved the atoms again, without strain. Each method has its own lattice and elastic constants, and its cutoff's middle is 450 eV in r²SCAN, 390 eV in HSE06 and 390 eV in PBEsol. Each relaxed cell was searched for lower electronic states, with an open shell's net spin held. A strained one starts from the unstrained structure and magnetic order, so another form may come lower under strain. Dipoles come from the stress less the perfect supercell's, averaged over the defect's own symmetry. Charged formation energies have Kumagai and Oba's correction, with r²SCAN's static permittivity and its slope in the strain. Their dipoles take the band edge's own slope, in place of the program's estimated offset. A barrier is a plain difference of energies.", "known_error": "This kind missed its check against measurements. The main methods missed five measured migration volumes, all small, by 93% of their mean size on average. Only one was in a host with a gap, germanium, where r²SCAN has the right sign but over twice the size. No saddle's anisotropy was checked. A migration volume can depend on the supercell's size, mostly in oxides and Ge. In r²SCAN a larger supercell changed 13 of 77 migration volumes by over 10% and 0.5 Å³, with a median of 19% among those. Ten of them were among the 32 in oxides, and two among the five in Ge.", "definitions": "Strain and stress are positive in tension. The conventional cell's a lies along x and its b in the plane of x and y, and tensors are listed as xx, yy, zz, yz, xz and xy. The elastic dipole is minus the formation energy's slope in the strain, with the atoms' chemical potentials fixed. The relaxation volume is that energy's slope in the pressure, where 1 Å³ is 6.24 meV/GPa. It's the crystal's change of volume at a fixed number of sites. An atom's listed neighbours are only its nearest, and may leave out bonds that are over about a tenth longer. This ordered cell's [1 0 0] is zinc blende's [1 1 0]. A charged defect's values depend on where its electrons go, and have the Fermi level tied to the valence band's top unless they name the conduction band. Where a strain splits either edge, dipoles and slopes take its mean. The barrier is the saddle's energy over the lowest form's, which needn't lie beside it, and leaves out the defect's formation. The migration dipole is the saddle's less the mean over the lowest form's orientations, and a positive migration volume means that pressure raises the barrier. Under biaxial strain the crystal is a film on the named plane with a free face, and under uniaxial stress a bar along the named direction with free sides, both by linear elasticity. Slopes are for the printed orientation under each equivalent plane or direction. The series takes at each sign the one that lowers the energy most, as if the defect could turn, and does so for the form and the saddle separately, so it gives the easiest copy of this hop, which needn't be enough for long-range travel. The barrier's slopes hold only while a strain splits the lowest form's orientations by less than kT.", "notes": ["Another form lay within 0.15 eV of the lowest, and could fall below it under strain.", "This charge needn't be the stable one at a given Fermi level.", "Without strain, one such path runs only within one plane, or any equivalent one, and the search found none as low that spreads further."], "host_crystal": {"space_group": "P-4m2", "a_b_c_Å": {"r²SCAN": [4.153, 4.153, 5.922], "HSE06": [4.16, 4.16, 5.926], "PBEsol": [4.144, 4.144, 5.903]}, "volume_per_atom_Å3": {"r²SCAN": 25.54, "HSE06": 25.64, "PBEsol": 25.35}, "bulk_modulus_GPa": {"r²SCAN": 64, "HSE06": 64, "PBEsol": 61}, "elastic_constants_in_r²SCAN_GPa": {"C11": 118, "C12": 25, "C13": 48, "C33": 99, "C44": 46, "C66": 24}, "band_gap_eV": {"r²SCAN": 0.3, "HSE06": 0.61}, "gap_under_pressure_meV_per_GPa": {"r²SCAN": 96.0, "HSE06": 103.9}}, "lowest_form": {"charge": 2, "net_spin_μB": 2, "structure_in_r²SCAN": {"point_group_within_0.04_Å": "m", "in_words": "One Ti lies between the sites, with 1 As at 2.68 Å, 2 Ga at 2.69 to 2.75 Å, 4 As at 2.88 to 2.92 Å, 2 In at 2.88 Å and 1 As at 3.18 Å. The largest moments, in μB, are 1.50 on Ti.", "nearest_atoms_Å": ["Ti 0.00 0.00 0.00", "As 0.00 -0.03 2.68", "Ga 0.00 2.29 1.41", "Ga 0.00 -2.32 1.47", "As 2.03 -2.04 -0.01", "In 2.27 0.02 -1.78", "As -2.03 -2.04 -0.01", "In -2.27 0.02 -1.78", "As 2.08 2.06 -0.03", "As -2.08 2.06 -0.03", "As 0.00 0.00 -3.18"]}, "Bader_charges_and_volumes_in_r²SCAN": "Ti +1.25 e and 12.8 Å³; the perfect host's As -0.80 e and 30.9 Å³; the perfect host's Ga +0.78 e and 17.3 Å³; the perfect host's In +0.83 e and 22.9 Å³", "elastic_dipole_eV": {"r²SCAN": [9.0, 7.2, 2.6, -0.3, 0.0, 0.0], "HSE06": [8.6, 7.1, 2.3, -0.2, 0.0, 0.0]}, "relaxation_volume_Å3": {"r²SCAN": 16.0, "HSE06": 15.3}, "relaxation_volume_with_the_Fermi_level_at_the_conduction_band_Å3": {"r²SCAN": 46.8, "HSE06": 48.5}}, "saddle": {"charge": 2, "net_spin_μB": 2, "structure_in_r²SCAN": {"point_group_within_0.04_Å": "1", "in_words": "One Ti lies between the sites, with 3 As at 2.47 to 2.57 Å, 2 Ga at 2.62 to 2.72 Å and 1 In at 2.85 Å. The host's other largest moves are Ga by 0.33 Å, In by 0.32 Å and Ga by 0.31 Å. The largest moments, in μB, are 1.38 on Ti.", "nearest_atoms_Å": ["Ti 0.00 0.00 0.00", "As 0.81 -0.11 2.33", "As -1.40 2.03 -0.59", "As -1.29 -2.14 -0.58", "Ga 0.91 2.30 0.86", "Ga 0.91 -2.40 0.91", "In -1.41 -0.03 -2.47"]}, "Bader_charges_and_volumes_in_r²SCAN": "Ti +1.22 e and 13.5 Å³", "elastic_dipole_eV": {"r²SCAN": [12.9, 12.2, 8.5, -0.4, 1.2, -0.4], "HSE06": [12.0, 12.3, 7.7, 0.0, 1.7, 0.0]}, "relaxation_volume_Å3": {"r²SCAN": 28.2, "HSE06": 26.9}, "relaxation_volume_with_the_Fermi_level_at_the_conduction_band_Å3": {"r²SCAN": 59.0, "HSE06": 60.1}}, "hop": {"largest_moves_between_its_ends": "Ti by (-2.1, 0.0, 1.3) Å", "barrier_eV": {"r²SCAN": 0.92, "HSE06": 0.97, "PBEsol": 0.84}, "migration_dipole_eV": {"r²SCAN": [4.7, 4.0, 5.9, -0.4, 1.2, -0.4], "HSE06": [4.2, 4.4, 5.4, 0.0, 1.7, 0.0], "PBEsol": [5.4, 3.3, 6.1, 0.1, 0.4, -0.7]}, "migration_volume_Å3": {"r²SCAN": 12.2, "HSE06": 11.6, "PBEsol": 12.8}, "slopes_of_the_barrier": {"meV_per_%_of_biaxial_strain": {"(0 0 1)": {"r²SCAN": -30, "HSE06": -35, "PBEsol": -26}}, "meV_per_%_of_strain_under_uniaxial_stress": {"[1 0 0]": {"r²SCAN": -19, "HSE06": -16, "PBEsol": -23}, "[0 1 0]": {"r²SCAN": -11, "HSE06": -18, "PBEsol": -1}}}, "classical_rates_with_an_assumed_prefactor_of_1e13_per_s": {"at_400_°C": {"log10_of_hops_per_s": {"r²SCAN": 6.1, "HSE06": 5.7, "PBEsol": 6.7}, "factor_at_1_GPa_of_pressure": {"r²SCAN": 0.27, "HSE06": 0.29, "PBEsol": 0.25}, "range_of_the_methods_in_decades": 1.0}}}, "agreement_of_the_methods": "Each of the defect's volumes and slopes has 2 to 3 methods. Of the 8 that aren't close to zero, they agree on every sign, and their range is a median 7% of the largest size.", "series_in_r²SCAN": {"hydrostatic_pressure": {"volume_change_%": [-1.5, 0.0, 1.5], "pressure_GPa": [1.0, 0.0, -0.92], "lowest_form": {"mean_distance_from_Ti_to_its_5_nearest_As_Å": [2.845, 2.857, 2.87]}, "saddle": {"mean_distance_from_Ti_to_its_3_nearest_As_Å": [2.517, 2.527, 2.537]}, "barrier_eV": [0.992, 0.917, 0.845]}, "biaxial_strain_on_(0 0 1)": {"strain_%": [-2.0, -1.0, 0.0, 1.0, 2.0], "stress_GPa": [-2.09, -1.0, 0.0, 0.94, 1.8], "volume_change_per_unit_strain": 1.04, "lowest_form": {"mean_distance_from_Ti_to_its_5_nearest_As_Å": [2.828, 2.842, 2.857, 2.875, 2.894]}, "saddle": {"mean_distance_from_Ti_to_its_3_nearest_As_Å": [2.508, 2.518, 2.527, 2.536, 2.546]}, "barrier_eV": [0.992, 0.95, 0.917, 0.888, 0.858]}, "uniaxial_stress_along_[1 0 0]_unless_another_is_named": {"strain_%": [-1.0, 0.0, 1.0], "stress_GPa": [-0.98, 0.0, 0.93], "volume_change_per_unit_strain": 0.51, "lowest_form": {"direction": ["[0 1 0]", null, "[1 0 0]"], "mean_distance_from_Ti_to_its_5_nearest_As_Å": [2.852, 2.857, 2.867]}, "saddle": {"direction": ["[0 1 0]", null, "[1 0 0]"], "mean_distance_from_Ti_to_its_3_nearest_As_Å": [2.522, 2.527, 2.53]}, "barrier_eV": [0.938, 0.917, 0.905]}}, "run_times": ["r²SCAN relaxation and search for lower states of the perfect supercell, in the DFT code (256 atoms): 312 s on 32 vCPUs (AMD EPYC).", "r²SCAN relaxation and search for lower states, in the DFT code (257 atoms): 2,720 s on 32 vCPUs (AMD EPYC).", "r²SCAN relaxations and searches for lower states under strain of the perfect supercell, in the DFT code, 4 runs (256 atoms): 576 to 941 s each on 32 vCPUs (AMD EPYC).", "r²SCAN relaxations and searches for lower states under strain, in the DFT code (257 atoms): 8,151 s on 32 vCPUs (AMD EPYC).", "r²SCAN saddle search and search for lower states, in the DFT code (257 atoms): 7,687 s on 32 vCPUs (Intel Xeon).", "r²SCAN saddle searches and searches for lower states under strain, in the DFT code (257 atoms): 21,289 s on 32 vCPUs (AMD EPYC).", "HSE06 relaxation and search for lower states of the perfect supercell, in the DFT code (256 atoms): 104 s on one H200.", "HSE06 relaxation and search for lower states, in the DFT code (257 atoms): 268 s on one H100.", "HSE06 saddle search and search for lower states, in the DFT code (257 atoms): 3,033 s on one H100.", "PBEsol relaxation and search for lower states of the perfect supercell, in the DFT code (256 atoms): 207 s on 32 vCPUs (AMD EPYC).", "PBEsol relaxation and search for lower states, in the DFT code (257 atoms): 626 s on 32 vCPUs (AMD EPYC).", "PBEsol saddle search and search for lower states, in the DFT code (257 atoms): 1,793 s on 32 vCPUs (Intel Xeon)."]}